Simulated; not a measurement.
{"formula": "CoMnFe(PO4)3", "space_group": "Pm", "property": "electric field gradients and quadrupole couplings", "method": {"name": "r²SCAN+U (U = 2.3 eV on Co, 1.7 eV on Mn and 2.5 eV on Fe)", "program": "dft", "known_error": "In our tests on 74 crystals, none a known magnet or with a U, 83 quadrupole couplings lay typically 10% from the measured ones, but small ones can be far off, and in four salts with nearly degenerate d orbitals Fe's Mössbauer splittings were mostly 1.6 to 3 times too large."}, "notes": ["The gradients are for atoms at rest. Vzz is the tensor's principal value of largest size. A coupling is the size of eQVzz/h, for the isotope's tabulated quadrupole moment Q (Stone, IAEA, INDC(NDS)-0833, 2021). A site's number counts its element's sites in the structure's order.", "The gradients are those of the magnetic state, whose order, uneven filling of the orbitals or slight distortion can give a site a gradient or an asymmetry that the structure's symmetry forbids. Where it makes a site's atoms differ, the largest is given. An NQR line leaves out the hyperfine field of that order, which would split it.", "The remaining notes are on the crystal's structure and ground state.", "In our tests on oxides, the gap in r²SCAN with a U missed measured ones by 0.5 eV on average, and was about as often too wide as too narrow.", "r²SCAN+U can choose the wrong magnetic order, or give one to a crystal that really has none."], "caution": "Some of these results are doubtful; see the notes after them.", "structure": {"cell": {"a": 9.694, "b": 5.861, "c": 14.403, "beta": 90.25}, "sites": [["Co", "1a", 0.0017, 0, 0.0063], ["Co", "1a", 0.0028, 0, 0.673], ["Co", "1a", 0.0032, 0, 0.3412], ["Co", "1b", 0.0432, 0.5, 0.5071], ["Mn", "1a", 0.4921, 0, 0.7976], ["Mn", "1a", 0.4894, 0, 0.4656], ["Mn", "1b", 0.5573, 0.5, 0.632], ["Mn", "1b", 0.5566, 0.5, 0.3004], ["Fe", "1a", 0.5002, 0, 0.1381], ["Fe", "1b", 0.0452, 0.5, 0.1759], ["Fe", "1b", 0.0481, 0.5, 0.8424], ["Fe", "1b", 0.5531, 0.5, 0.9712], ["P", "1a", 0.1779, 0, 0.1924], ["P", "1a", 0.1784, 0, 0.5275], ["P", "1a", 0.1805, 0, 0.8583], ["P", "1a", 0.6795, 0, 0.6234], ["P", "1a", 0.6817, 0, 0.9562], ["P", "1a", 0.6805, 0, 0.2921], ["P", "1b", 0.367, 0.5, 0.4569], ["P", "1b", 0.3685, 0.5, 0.7883], ["P", "1b", 0.3706, 0.5, 0.1235], ["P", "1b", 0.8684, 0.5, 0.0291], ["P", "1b", 0.8659, 0.5, 0.3623], ["P", "1b", 0.8691, 0.5, 0.6941], ["O", "1a", 0.1517, 0, 0.0879], ["O", "1a", 0.1527, 0, 0.754], ["O", "1a", 0.151, 0, 0.4225], ["O", "1a", 0.3321, 0, 0.2101], ["O", "1a", 0.3346, 0, 0.5427], ["O", "1a", 0.3358, 0, 0.8752], ["O", "1a", 0.6518, 0, 0.3958], ["O", "1a", 0.6538, 0, 0.7278], ["O", "1a", 0.6578, 0, 0.0604], ["O", "1a", 0.8359, 0, 0.6085], ["O", "1a", 0.8354, 0, 0.2764], ["O", "1a", 0.8386, 0, 0.94], ["O", "1b", 0.2108, 0.5, 0.4417], ["O", "1b", 0.2141, 0.5, 0.7698], ["O", "1b", 0.2169, 0.5, 0.107], ["O", "1b", 0.3954, 0.5, 0.5611], ["O", "1b", 0.3946, 0.5, 0.8923], ["O", "1b", 0.3973, 0.5, 0.2283], ["O", "1b", 0.7099, 0.5, 0.3803], ["O", "1b", 0.7133, 0.5, 0.7091], ["O", "1b", 0.7149, 0.5, 0.0486], ["O", "1b", 0.8897, 0.5, 0.2587], ["O", "1b", 0.8942, 0.5, 0.9255], ["O", "1b", 0.8966, 0.5, 0.5897], ["O", "2c", 0.1052, 0.2044, 0.242], ["O", "2c", 0.1093, 0.2049, 0.5772], ["O", "2c", 0.1095, 0.2049, 0.9078], ["O", "2c", 0.4363, 0.2954, 0.4069], ["O", "2c", 0.4404, 0.2951, 0.7394], ["O", "2c", 0.4437, 0.2957, 0.0747], ["O", "2c", 0.6093, 0.2025, 0.241], ["O", "2c", 0.6103, 0.2045, 0.5734], ["O", "2c", 0.6122, 0.2068, 0.908], ["O", "2c", 0.9371, 0.295, 0.4124], ["O", "2c", 0.9389, 0.2958, 0.7444], ["O", "2c", 0.9416, 0.296, 0.079]], "relaxed_in": "r²SCAN+U (U = 2.3 eV on Co, 1.7 eV on Mn and 2.5 eV on Fe)", "starting_structure": "a calculated one from the Materials Project"}, "values": {"sites": {"Co1": {"Vzz_1e21_V_per_m2": 9.83, "asymmetry": 0.23, "Vzz_axis": "towards a neighbouring O", "isotope": "59Co", "quadrupole_coupling_size_MHz": 99.8, "highest_NQR_line_MHz": 21.3}, "Co2": {"Vzz_1e21_V_per_m2": 11.4, "asymmetry": 0.21, "Vzz_axis": "towards a neighbouring O", "isotope": "59Co", "quadrupole_coupling_size_MHz": 116, "highest_NQR_line_MHz": 24.8}, "Co3": {"Vzz_1e21_V_per_m2": 11.2, "asymmetry": 0.24, "Vzz_axis": "towards a neighbouring O", "isotope": "59Co", "quadrupole_coupling_size_MHz": 114, "highest_NQR_line_MHz": 24.2}, "Co4": {"Vzz_1e21_V_per_m2": 12.7, "asymmetry": 0.21, "Vzz_axis": "towards a neighbouring O", "isotope": "59Co", "quadrupole_coupling_size_MHz": 129, "highest_NQR_line_MHz": 27.5}, "Mn1": {"Vzz_1e21_V_per_m2": 3.21, "asymmetry": 0.44, "isotope": "55Mn", "quadrupole_coupling_size_MHz": 25.6, "highest_NQR_line_MHz": 7.41}, "Mn2": {"Vzz_1e21_V_per_m2": 3.29, "asymmetry": 0.37, "isotope": "55Mn", "quadrupole_coupling_size_MHz": 26.2, "highest_NQR_line_MHz": 7.67}, "Mn3": {"Vzz_1e21_V_per_m2": 3.47, "asymmetry": 0.33, "isotope": "55Mn", "quadrupole_coupling_size_MHz": 27.7, "highest_NQR_line_MHz": 8.15}, "Mn4": {"Vzz_1e21_V_per_m2": 2.04, "asymmetry": 0.73, "isotope": "55Mn", "quadrupole_coupling_size_MHz": 16.2, "highest_NQR_line_MHz": 4.49}, "Fe1": {"Vzz_1e21_V_per_m2": -8.81, "asymmetry": 0.82}, "Fe2": {"Vzz_1e21_V_per_m2": -5.93, "asymmetry": 0.72}, "Fe3": {"Vzz_1e21_V_per_m2": -8.11, "asymmetry": 0.6}, "Fe4": {"Vzz_1e21_V_per_m2": -9.34, "asymmetry": 0.84}, "P1": {"Vzz_1e21_V_per_m2": -1.71, "asymmetry": 0.79}, "P2": {"Vzz_1e21_V_per_m2": -1.11, "asymmetry": 0.34}, "P3": {"Vzz_1e21_V_per_m2": -1.25, "asymmetry": 0.59}, "P4": {"Vzz_1e21_V_per_m2": 0.51, "asymmetry": 0.79}, "P5": {"Vzz_1e21_V_per_m2": -0.35, "asymmetry": 0.37}, "P6": {"Vzz_1e21_V_per_m2": 1.42, "asymmetry": 0.8}, "P7": {"Vzz_1e21_V_per_m2": 0.8, "asymmetry": 0.96}, "P8": {"Vzz_1e21_V_per_m2": 1.41, "asymmetry": 1.0}, "P9": {"Vzz_1e21_V_per_m2": -2.03, "asymmetry": 0.33}, "P10": {"Vzz_1e21_V_per_m2": 1.75, "asymmetry": 0.89}, "P11": {"Vzz_1e21_V_per_m2": 1.18, "asymmetry": 0.37}, "P12": {"Vzz_1e21_V_per_m2": -1.07, "asymmetry": 0.12}, "O1": {"Vzz_1e21_V_per_m2": 9.47, "asymmetry": 0.24, "isotope": "17O", "quadrupole_coupling_size_MHz": 5.86, "highest_NQR_line_MHz": 1.74}, "O2": {"Vzz_1e21_V_per_m2": 9.4, "asymmetry": 0.25, "isotope": "17O", "quadrupole_coupling_size_MHz": 5.82, "highest_NQR_line_MHz": 1.72}, "O3": {"Vzz_1e21_V_per_m2": 9.33, "asymmetry": 0.27, "isotope": "17O", "quadrupole_coupling_size_MHz": 5.77, "highest_NQR_line_MHz": 1.71}, "O4": {"Vzz_1e21_V_per_m2": 9.48, "asymmetry": 0.17, "isotope": "17O", "quadrupole_coupling_size_MHz": 5.87, "highest_NQR_line_MHz": 1.75}, "O5": {"Vzz_1e21_V_per_m2": 10.4, "asymmetry": 0.39, "isotope": "17O", "quadrupole_coupling_size_MHz": 6.42, "highest_NQR_line_MHz": 1.87}, "O6": {"Vzz_1e21_V_per_m2": 10.3, "asymmetry": 0.39, "isotope": "17O", "quadrupole_coupling_size_MHz": 6.37, "highest_NQR_line_MHz": 1.86}, "O7": {"Vzz_1e21_V_per_m2": 10.1, "asymmetry": 0.45, "isotope": "17O", "quadrupole_coupling_size_MHz": 6.24, "highest_NQR_line_MHz": 1.81}, "O8": {"Vzz_1e21_V_per_m2": 10.1, "asymmetry": 0.53, "isotope": "17O", "quadrupole_coupling_size_MHz": 6.28, "highest_NQR_line_MHz": 1.79}, "O9": {"Vzz_1e21_V_per_m2": 9.29, "asymmetry": 0.35, "isotope": "17O", "quadrupole_coupling_size_MHz": 5.75, "highest_NQR_line_MHz": 1.69}, "O10": {"Vzz_1e21_V_per_m2": 9.75, "asymmetry": 0.13, "isotope": "17O", "quadrupole_coupling_size_MHz": 6.03, "highest_NQR_line_MHz": 1.8}, "O11": {"Vzz_1e21_V_per_m2": 9.76, "asymmetry": 0.13, "isotope": "17O", "quadrupole_coupling_size_MHz": 6.04, "highest_NQR_line_MHz": 1.81}, "O12": {"Vzz_1e21_V_per_m2": 9.4, "asymmetry": 0.12, "isotope": "17O", "quadrupole_coupling_size_MHz": 5.82, "highest_NQR_line_MHz": 1.74}, "O13": {"Vzz_1e21_V_per_m2": 9.87, "asymmetry": 0.13, "isotope": "17O", "quadrupole_coupling_size_MHz": 6.11, "highest_NQR_line_MHz": 1.83}, "O14": {"Vzz_1e21_V_per_m2": 9.5, "asymmetry": 0.15, "isotope": "17O", "quadrupole_coupling_size_MHz": 5.88, "highest_NQR_line_MHz": 1.76}, "O15": {"Vzz_1e21_V_per_m2": 9.51, "asymmetry": 0.16, "isotope": "17O", "quadrupole_coupling_size_MHz": 5.89, "highest_NQR_line_MHz": 1.76}, "O16": {"Vzz_1e21_V_per_m2": 10.2, "asymmetry": 0.48, "isotope": "17O", "quadrupole_coupling_size_MHz": 6.32, "highest_NQR_line_MHz": 1.82}, "O17": {"Vzz_1e21_V_per_m2": 9.34, "asymmetry": 0.27, "isotope": "17O", "quadrupole_coupling_size_MHz": 5.78, "highest_NQR_line_MHz": 1.71}, "O18": {"Vzz_1e21_V_per_m2": 10.2, "asymmetry": 0.5, "isotope": "17O", "quadrupole_coupling_size_MHz": 6.31, "highest_NQR_line_MHz": 1.81}, "O19": {"Vzz_1e21_V_per_m2": 10.3, "asymmetry": 0.36, "isotope": "17O", "quadrupole_coupling_size_MHz": 6.37, "highest_NQR_line_MHz": 1.86}, "O20": {"Vzz_1e21_V_per_m2": 10.3, "asymmetry": 0.37, "isotope": "17O", "quadrupole_coupling_size_MHz": 6.4, "highest_NQR_line_MHz": 1.87}, "O21": {"Vzz_1e21_V_per_m2": 9.21, "asymmetry": 0.2, "isotope": "17O", "quadrupole_coupling_size_MHz": 5.7, "highest_NQR_line_MHz": 1.7}, "O22": {"Vzz_1e21_V_per_m2": 9.19, "asymmetry": 0.27, "isotope": "17O", "quadrupole_coupling_size_MHz": 5.69, "highest_NQR_line_MHz": 1.68}, "O23": {"Vzz_1e21_V_per_m2": 9.34, "asymmetry": 0.21, "isotope": "17O", "quadrupole_coupling_size_MHz": 5.78, "highest_NQR_line_MHz": 1.72}, "O24": {"Vzz_1e21_V_per_m2": 9.42, "asymmetry": 0.24, "isotope": "17O", "quadrupole_coupling_size_MHz": 5.83, "highest_NQR_line_MHz": 1.73}, "O25": {"Vzz_1e21_V_per_m2": -7.82, "asymmetry": 0.93, "isotope": "17O", "quadrupole_coupling_size_MHz": 4.84, "highest_NQR_line_MHz": 1.3}, "O26": {"Vzz_1e21_V_per_m2": -8.18, "asymmetry": 0.86, "isotope": "17O", "quadrupole_coupling_size_MHz": 5.06, "highest_NQR_line_MHz": 1.37}, "O27": {"Vzz_1e21_V_per_m2": -7.73, "asymmetry": 1.0, "isotope": "17O", "quadrupole_coupling_size_MHz": 4.78, "highest_NQR_line_MHz": 1.27}, "O28": {"Vzz_1e21_V_per_m2": 8.45, "asymmetry": 0.88, "isotope": "17O", "quadrupole_coupling_size_MHz": 5.23, "highest_NQR_line_MHz": 1.41}, "O29": {"Vzz_1e21_V_per_m2": 8.48, "asymmetry": 0.94, "isotope": "17O", "quadrupole_coupling_size_MHz": 5.25, "highest_NQR_line_MHz": 1.4}, "O30": {"Vzz_1e21_V_per_m2": -7.9, "asymmetry": 0.96, "isotope": "17O", "quadrupole_coupling_size_MHz": 4.89, "highest_NQR_line_MHz": 1.3}, "O31": {"Vzz_1e21_V_per_m2": -8.28, "asymmetry": 0.9, "isotope": "17O", "quadrupole_coupling_size_MHz": 5.12, "highest_NQR_line_MHz": 1.38}, "O32": {"Vzz_1e21_V_per_m2": 8.4, "asymmetry": 0.85, "isotope": "17O", "quadrupole_coupling_size_MHz": 5.2, "highest_NQR_line_MHz": 1.41}, "O33": {"Vzz_1e21_V_per_m2": 8.21, "asymmetry": 0.73, "isotope": "17O", "quadrupole_coupling_size_MHz": 5.08, "highest_NQR_line_MHz": 1.41}, "O34": {"Vzz_1e21_V_per_m2": -8.27, "asymmetry": 0.83, "isotope": "17O", "quadrupole_coupling_size_MHz": 5.12, "highest_NQR_line_MHz": 1.39}, "O35": {"Vzz_1e21_V_per_m2": -8.42, "asymmetry": 0.79, "isotope": "17O", "quadrupole_coupling_size_MHz": 5.21, "highest_NQR_line_MHz": 1.43}, "O36": {"Vzz_1e21_V_per_m2": -8.78, "asymmetry": 0.64, "isotope": "17O", "quadrupole_coupling_size_MHz": 5.43, "highest_NQR_line_MHz": 1.52}}}, "ground_state": {"method": "r²SCAN+U", "program": "dft", "energy_above_hull_meV_per_atom": 30, "magnetic_order": "ferrimagnetic", "kind_of_order_is_decided_in_this_method": false}, "notes_on_the_results": {"notes": ["By Löwdin's projections, Co2's d orbitals hold 6.82 electrons, and dxy + dx²−y² − (dxz + dyz)/2 − dz² is +0.69, with z along the axis of Vzz; Co3's d orbitals hold 6.82 electrons, and dxy + dx²−y² − (dxz + dyz)/2 − dz² is +0.69, with z along the axis of Vzz; Co4's d orbitals hold 6.82 electrons, and dxy + dx²−y² − (dxz + dyz)/2 − dz² is +0.70, with z along the axis of Vzz. These counts move charge from anions to cations, so they compare only between sites with like neighbours, and to about 0.03 electron. A positive imbalance makes Vzz more positive, but uneven p orbitals, which aren't counted, often outweigh it.", "Where the asymmetry is near 1, Vzz's sign and axis say little.", "The remaining notes are on the crystal's structure and ground state.", "In rougher runs, whose k-points may differ, another magnetic order lies only 3.8 meV per Co or Mn or Fe atom above the one that is given, and has a gap in r²SCAN+U that is about 0.5 eV narrower.", "The electrons with a U may settle in several states, and this is the lowest that a search found in this cell."]}, "run_times": {"this_property": ["r²SCAN+U single point with electric field gradients (72 atoms, 48 k-points, spin-polarised): 9.8 min on 16 vCPUs (Intel Xeon).", "r²SCAN+U single point (72 atoms, 48 k-points, spin-polarised): 10 min on 16 vCPUs (Intel Xeon).", "Together these used 5.4 vCPU-hours."]}}